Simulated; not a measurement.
{"formula": "CuZn2AlTe4", "space_group": "I-42m", "property": "Raman spectrum", "method": {"name": "harmonic modes at Γ, from force constants by displacements in r²SCAN+rVV10, and Born charges and Raman tensors by perturbation theory in r²SCAN, with Placzek's formula for a powder's areas at 532 nm and 300 K, off resonance", "program": "The DFT code, with our own scripts for the modes, their symmetries and their areas", "known_error": "In our tests on 40 insulators, half of 110 measured Raman lines were met within 1.4%, and nine in ten within 7%; the line of largest area was the one that is measured strongest in 8 of 10 crystals (whose spectra we took from memory), and no efficiency was set against a measured one."}, "notes": ["Strongest means of largest area. Widths aren't calculated, and a narrow line may stand taller.", "Only a few kinds of bond are examined in naming a mode's motion, so it may also stretch others.", "The values leave out spin–orbit coupling.", "The remaining notes are on the crystal's structure and ground state.", "r²SCAN+rVV10 puts Cu's and Ag's filled d levels too high, so such a compound's gap is typically 0.6 to 1.1 eV too narrow, and can close.", "With spin–orbit coupling a gap in r²SCAN+rVV10 is usually too narrow, so it needn't be nearer the real one than the gap without."], "caution": "Some of these results are doubtful; see the notes after them.", "values": {"lines_allowed_by_symmetry": 14, "strongest_line_cm-1": 138, "strongest_line_percent_of_area": 60, "strongest_line_efficiency_1e-9_per_cm_per_sr": 1600, "total_efficiency_1e-9_per_cm_per_sr": 2700, "lines": [{"frequency_cm-1": 58, "symmetry": "E", "area_percent_of_strongest": 11, "kinetic_energy_and_motion": "Te 56%, Zn 22%, Cu 20%"}, {"frequency_cm-1": 71, "symmetry": "B1", "area_percent_of_strongest": 4, "kinetic_energy_and_motion": "Zn 54%, Te 46%"}, {"frequency_cm-1": 80, "symmetry": "E", "area_percent_of_strongest": 6, "kinetic_energy_and_motion": "Te 65%, Zn 25%"}, {"frequency_cm-1": 83, "symmetry": "B2", "area_percent_of_strongest": 5, "kinetic_energy_and_motion": "Te 57%, Cu 34%"}, {"frequency_cm-1": 138, "symmetry": "A1", "area_percent_of_strongest": 100, "kinetic_energy_and_motion": "Te 100%"}, {"frequency_cm-1": 149, "symmetry": "A1", "area_percent_of_strongest": 2, "kinetic_energy_and_motion": "Te 100%"}, {"frequency_cm-1": 153, "symmetry": "E", "area_percent_of_strongest": 8, "kinetic_energy_and_motion": "Cu 58%, Zn 26%, Te 16%; stretches Cu–Te"}, {"frequency_cm-1": 165, "symmetry": "B2", "area_percent_of_strongest": 19, "kinetic_energy_and_motion": "Cu 54%, Te 37%; stretches Cu–Te"}, {"frequency_cm-1": 178, "symmetry": "E", "area_percent_of_strongest": 9, "kinetic_energy_and_motion": "Zn 52%, Te 40%"}, {"frequency_cm-1": 180, "symmetry": "E", "area_percent_of_strongest": 1, "kinetic_energy_and_motion": "Zn 57%, Te 41%"}, {"frequency_cm-1": 184, "symmetry": "B2", "area_percent_of_strongest": "<1", "kinetic_energy_and_motion": "Zn 72%, Te 25%"}, {"frequency_cm-1": 188, "symmetry": "B1", "area_percent_of_strongest": "<1", "kinetic_energy_and_motion": "Te 54%, Zn 46%"}, {"frequency_cm-1": 307, "symmetry": "B2", "area_percent_of_strongest": "<1", "kinetic_energy_and_motion": "Al 88%; stretches Al–Te"}, {"frequency_cm-1": 308, "symmetry": "E", "area_percent_of_strongest": "<1", "kinetic_energy_and_motion": "Al 88%; stretches Al–Te"}], "optical_modes_by_where_symmetry_allows_them": {"Raman": "2A1 + 2B1", "Raman and infrared": "4B2 + 6E", "neither Raman nor infrared": "A2"}, "mean_electronic_permittivity": 8.21}, "structure": {"cell": {"a": 6.049, "c": 12.053}, "sites": [["Cu", "2a", 0, 0, 0], ["Zn", "4d", 0, 0.5, 0.25], ["Al", "2b", 0, 0, 0.5], ["Te", "8i", 0.2457, 0.2457, 0.1226]], "relaxed_in": "r²SCAN+rVV10", "starting_structure": "a calculated one from the Alexandria database"}, "ground_state": {"method": "r²SCAN+rVV10", "program": "dft", "energy_above_hull_meV_per_atom": 0, "magnetic_order": "none"}, "notes_on_the_results": {"notes": ["In the vibration at 138 cm⁻¹, with the largest move of an atom taken as 0.1 Å, the first-order changes of length include +0.09 Å for Cu–Te (2.57 Å long), −0.06 Å for Al–Te (2.63 Å long) and −0.02 Å for Zn–Te (2.63 Å long).", "With a least direct gap of only 1.69 eV in r²SCAN+rVV10, the Raman strengths are rough, and in our test a gap of 1.2 eV gave ZnO the wrong strongest line. They grow fast as a gap narrows, so any error in the gap shows in them, and a laser of 2.33 eV that is near the real gap, or above it, gives other strengths, by resonance.", "Polar modes are given at their transverse frequencies, with only the Raman area that is scattered within about 15 cm⁻¹ of those. Their longitudinal and oblique waves scatter at other frequencies, up to 321 cm⁻¹, and are left out of the lines, the total and the shares.", "A separate calculation of its harmonic spectrum, by frozen waves, found no imaginary mode at its own wavevectors."]}, "run_times": {"this_property": ["r²SCAN+rVV10 finite-difference Γ-point phonons with their ground state (8 atoms, 75 k-points): 43 s on 16 vCPUs (AMD EPYC).", "r²SCAN DFPT permittivity and Born charges with their ground state (8 atoms, 75 k-points, 7×7×7 k-mesh for the density and further k-points of its own for the field's response): 41 s on 16 vCPUs (AMD EPYC).", "r²SCAN DFPT Raman tensors and χ⁽²⁾ with their ground state (8 atoms, 4×4×4 k-mesh, 9×9×9 k-mesh for the density and further k-points of its own for the field's response): 6.5 min on 16 vCPUs (AMD EPYC).", "Together these used 2.1 vCPU-hours."]}}